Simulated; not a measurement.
{"series": "Guests making the same hops into vacancies of amorphous W₃₆Si₁₄N₅₀, in which only the guest changes", "guest": "Ta", "host": "amorphous W₃₆Si₁₄N₅₀", "what": "One Ta atom on a site of W, hopping into a vacancy of that site's element beside it. A real glass needn't diffuse by vacancies, which can close up, above all when it's warm.", "method": "Plane-wave PAW DFT in our DFT code, in neutral cells at the host's own lattice, with a Gaussian smearing of 0.1 eV and no vibrational terms. r²SCAN relaxed the atoms to about 0.025 eV/Å, and ran climbing-image elastic bands to 0.06, at the one k-point (¼, ¼, ¼) and without the program's default test that a top has only one unstable direction. Its energies are single points with a search for lower electronic states, on a shifted 2×2×2 mesh, with a smooth cutoff centred on 510 eV, and are extrapolated to no smearing. PBEsol and RPBE have the same structures, scaled to the host's volume in that functional, with no relaxation or search of their own, so a very low barrier can come out negative. They start from r²SCAN's state, or for a foreign guest from V to Ni afresh, with a moment on it.", "search": "The learned potential PET-MAD-S 1.6 tried 24 random vacancies, each with up to three of its nearest like atoms. 24 stayed open at both ends of a hop with a barrier, and each took its easiest such hop. r²SCAN ran 12 of them for the host's own atom, and these are among those that it confirmed. So they aren't a fair sample of all its sites, and probably favour that atom over a guest. A guest starts from that atom's band. The potential also relaxed three bowed paths for it, and r²SCAN ran the lowest that went another way, if that was about as low. Other neighbours' hops, and the vacancy's way back round the guest, weren't tried.", "definitions": "The substitution energy is that of exchanging a host atom for the guest, with both elements as reservoirs. It and the binding count from any lower state to which the host relaxed once its atom was put back (host_settled_by_eV). A vacancy's formation energy is against its own element too. The binding is positive where the guest makes the vacancy cheaper to form. The barrier is the path's top over its start. The activation over the host's own atom is the guest's barrier, less that atom's on the same hop and less the binding. An element's reference is its crystal, relaxed in each functional: body-centred cubic Ta; body-centred cubic W. A rate is (kT/h) exp(−barrier/kT), with that prefactor assumed, for a guest that is already at the start. It ignores the hop back, and so is no rate of diffusion. Neighbours lie within 0.45 Å of the sum of the two covalent radii. Charges and volumes are Bader's, and are null where the program warned of unstable basins at or beside the guest, and for Be, whose charges proved erratic. Moments are Hirshfeld's, and in a host that is otherwise no magnet a small one on the cell alone may be an artefact. atoms_near lists those within 3.6 Å of the guest, by their x, y and z from it in Å. band is at the one k-point, and gives each image's distance of the guest from its start in Å, and its energy in eV. Of the other bands, an unfinished one was usually stopped as too high, so its top is no saddle, and one to no well ends under 0.05 eV below its top. band's_warnings are the program's own codes. estimated_change_at_a_relaxed_volume_eV comes from the pressures and the bulk modulus, and isn't included in any value.", "lab_check": "This sort of host hasn't been checked. In metallic glasses, changes between guests in the main method's mean activation over the host's own atom missed those in measured activation energies of diffusion by 105% of their size.", "known_errors": "Sites differ, and one guest's barriers in one host scatter by a median 60% of their mean. A missed path leaves a barrier too high. Twice as many bowed paths from another seed moved 48 barriers by a mean of 0.000 eV (0.0% of their mean size). Going from the one k-point to the mesh moved 1309 barriers of voids and vacancies by a mean of 0.05 eV (5% of their mean size), and a 3×3×3 mesh then moved 16 voids' barriers by a mean of 0.02 eV (1% of their mean size). VASP's r²SCAN, on the same structures, differed from 23 barriers by a mean of 0.005 eV (0.5% of their mean size). The test of a top's order left 13 voids' barriers unchanged, 12 of them in metallic glasses. Three more, in trial cells of nitrides, gave no comparison, as the repeat found a lower start. No larger cell was tried.", "the_host": {"cells": "3 periodic cells with no surface, chosen from four or five for a low energy and no strong Bragg peak, though so small a cell can be partly ordered or demixed. Learned potentials quenched them from the melt (NEP89, under 1 GPa, at about 100 K/ps; PET-MAD-S 1.6 at about 200 K/ps), with springs to keep hot anions from pairing. The learned PET-MAD-S 1.6 annealed each briefly and kept whichever of 410 or more local disturbances, swaps of unlike atoms among them, lowered it, and r²SCAN relaxed it to about zero stress. Such a glass can still settle further, and a deposited film can be more porous, less pure or crystalline.", "atoms_in_a_cell": {"N": 56, "Si": 16, "W": 40}, "in_r²SCAN_without_spin": {"density_g_cm3": 10.64, "one_cell's_rough_bulk_modulus_GPa": 210, "states_at_the_Fermi_level_per_eV_and_atom": 0.23}}, "over_the_hops": {"on_W_sites": {"substitution_energy_eV": {"count": 4, "mean": {"r²SCAN": -1.32, "PBEsol": -1.15, "RPBE": -1.18}, "r²SCAN's_range": [-1.67, -1.13], "r²SCAN's_standard_error": 0.12, "methods'_agreement_beyond_0.05_eV": {"on_each_member's_sign": {"agree": 4, "disagree": 0}, "on_each_pair's_order": {"agree": 5, "disagree": 0, "too_close_to_tell": 1}}}, "activation_over_the_host's_own_atom_eV": {"count": 4, "mean": {"r²SCAN": -0.36, "PBEsol": -0.37, "RPBE": -0.32}, "r²SCAN's_range": [-1.07, 0.0], "r²SCAN's_standard_error": 0.24, "methods'_agreement_beyond_0.05_eV": {"on_each_member's_sign": {"agree": 3, "disagree": 0, "too_close_to_tell": 1}, "on_each_pair's_order": {"agree": 5, "disagree": 0, "too_close_to_tell": 1}}}}}, "hops": [{"hop": 1, "cell": 1, "between_sites_of": "W", "substitution_energy_eV": {"r²SCAN": -1.13, "PBEsol": -1.01, "RPBE": -1.0}, "activation_over_the_host's_own_atom_eV": {"r²SCAN": -0.3, "PBEsol": -0.35, "RPBE": -0.27}, "in_r²SCAN": {"with_no_vacancy": {"distance_from_the_site_Å": 0.3, "neighbours": {"N": {"count": 2, "shortest_Å": 2.07, "mean_Å": 2.08}, "Si": {"count": 4, "shortest_Å": 2.77, "mean_Å": 2.95}, "W": {"count": 6, "shortest_Å": 2.64, "mean_Å": 3.05}}, "charge_e": 1.46, "volume_Å³": 14.4, "moment_μB": 0.0}, "at_the_start": {"neighbours": {"N": {"count": 1, "shortest_Å": 1.97, "mean_Å": 1.97}, "Si": {"count": 3, "shortest_Å": 2.53, "mean_Å": 2.7}, "W": {"count": 5, "shortest_Å": 2.67, "mean_Å": 3.06}}, "charge_e": 1.37, "volume_Å³": 16.4, "moment_μB": 0.0, "cell's_moment_μB": 0.2}, "at_the_top": {"neighbours": {"N": {"count": 2, "shortest_Å": 2.36, "mean_Å": 2.47}, "Si": {"count": 3, "shortest_Å": 2.46, "mean_Å": 2.64}, "W": {"count": 4, "shortest_Å": 2.67, "mean_Å": 2.96}}, "charge_e": 1.25, "volume_Å³": 17.2, "moment_μB": 0.0, "atoms_near": "N 0.91 1.71 -1.35; Si 0.59 -1.05 -2.14; N -0.96 -2.25 0.83; W 2.30 -1.34 -0.17; Si 0.42 1.50 2.24; Si 2.41 1.20 -0.56; W -2.62 -1.12 0.84; W -1.71 0.03 -2.56; W 0.46 -3.08 -0.34; N 0.62 2.88 1.37; N -2.55 -1.73 -1.31; N 2.51 -1.46 1.74; N -2.58 1.89 -1.51"}, "moving_most_across_the_top": "the guest", "at_the_end": {"neighbours": {"N": {"count": 4, "shortest_Å": 2.06, "mean_Å": 2.15}, "Si": {"count": 2, "shortest_Å": 2.61, "mean_Å": 2.92}, "W": {"count": 5, "shortest_Å": 3.06, "mean_Å": 3.19}}, "charge_e": 1.93, "volume_Å³": 14.4, "moment_μB": 0.0}, "jump_Å": 2.03, "neighbours_left_behind": 4, "other_atoms_that_moved_over_1_Å": [], "band": [[0.0, 0.0], [0.2, 0.01], [0.5, -0.02], [0.5, 0.05], [0.4], [1.0, -0.97], [1.0, -0.76], [1.7, -1.46], [2.0, -2.17]], "band's_warnings": ["neb_end_point"], "moved_with_spin": false, "rise_in_the_cell's_pressure_from_start_to_top_GPa": -0.34, "estimated_change_at_a_relaxed_volume_eV": {"barrier": 0.01}}}, {"hop": 2, "cell": 1, "between_sites_of": "W", "substitution_energy_eV": {"r²SCAN": -1.67, "PBEsol": -1.42, "RPBE": -1.49}, "activation_over_the_host's_own_atom_eV": {"r²SCAN": 0.0, "PBEsol": -0.05, "RPBE": -0.03}, "in_r²SCAN": {"with_no_vacancy": {"distance_from_the_site_Å": 0.1, "neighbours": {"N": {"count": 4, "shortest_Å": 2.02, "mean_Å": 2.05}, "Si": {"count": 1, "shortest_Å": 2.85, "mean_Å": 2.85}, "W": {"count": 9, "shortest_Å": 2.82, "mean_Å": 3.29}}, "charge_e": 2.03, "volume_Å³": 12.2, "moment_μB": 0.0}, "at_the_start": {"neighbours": {"N": {"count": 5, "shortest_Å": 1.89, "mean_Å": 2.08}, "Si": {"count": 1, "shortest_Å": 3.12, "mean_Å": 3.12}, "W": {"count": 8, "shortest_Å": 2.81, "mean_Å": 3.32}}, "charge_e": 2.38, "volume_Å³": 11.2, "moment_μB": 0.0, "cell's_moment_μB": 0.7, "atoms_near": "N 0.15 -1.85 -0.34; N -1.81 0.53 -0.70; N 1.81 0.97 0.48; N -0.89 0.18 1.98; N 0.42 1.34 -1.71; W 1.22 -0.38 2.51; Si 2.96 0.51 -0.85; W -2.82 1.05 0.93; W -0.03 -2.29 -2.28; N -1.11 -0.72 -2.95; W 0.82 -2.93 1.36; W -1.27 1.28 -2.82; Si 1.80 2.70 0.82; N 2.45 -1.84 1.41; N 0.54 2.81 1.93; W -0.92 2.05 2.68; W -2.82 -1.04 -1.89"}, "at_the_top": {"neighbours": {"N": {"count": 5, "shortest_Å": 1.94, "mean_Å": 2.27}, "W": {"count": 8, "shortest_Å": 2.83, "mean_Å": 3.22}}, "charge_e": 2.07, "volume_Å³": 12.7, "moment_μB": 0.0, "atoms_near": "N 0.97 -1.51 -0.73; N -1.07 1.27 -1.07; N -0.37 0.96 1.82; N 2.14 1.53 0.10; N -1.98 -1.67 -0.79; W 1.85 0.35 2.11; W -2.24 1.71 0.61; W 1.46 -2.30 1.12; W -2.13 -0.35 -2.19; W 0.74 -1.39 -2.65; N -0.97 -2.70 1.58; N -0.56 -0.07 -3.41; N 3.09 -1.20 1.14; W -2.05 0.24 2.91"}, "moving_most_across_the_top": "the guest", "at_the_end": {"neighbours": {"N": {"count": 5, "shortest_Å": 2.08, "mean_Å": 2.14}, "W": {"count": 9, "shortest_Å": 2.67, "mean_Å": 3.07}}, "charge_e": 1.98, "volume_Å³": 11.8, "moment_μB": 0.0}, "jump_Å": 2.24, "neighbours_left_behind": 6, "other_atoms_that_moved_over_1_Å": [], "band": [[0.0, 0.0], [0.1, 0.36], [0.3, 0.95], [0.9], [1.5, 0.93], [1.9, 0.4], [2.1, 0.19], [2.1, 0.11], [2.1, 0.04], [2.1, 0.06], [2.2, 0.07]], "band's_warnings": ["neb_end_point"], "moved_with_spin": false, "rise_in_the_cell's_pressure_from_start_to_top_GPa": 0.55, "estimated_change_at_a_relaxed_volume_eV": {"barrier": -0.01}}}, {"hop": 3, "cell": 2, "between_sites_of": "W", "substitution_energy_eV": {"r²SCAN": -1.21, "PBEsol": -1.06, "RPBE": -1.09}, "activation_over_the_host's_own_atom_eV": {"r²SCAN": -0.1, "PBEsol": -0.18, "RPBE": -0.07}, "in_r²SCAN": {"with_no_vacancy": {"distance_from_the_site_Å": 0.0, "neighbours": {"N": {"count": 4, "shortest_Å": 2.09, "mean_Å": 2.21}, "Si": {"count": 3, "shortest_Å": 2.58, "mean_Å": 2.83}, "W": {"count": 8, "shortest_Å": 2.81, "mean_Å": 3.13}}, "charge_e": null, "moment_μB": 0.0, "cell's_moment_μB": 0.6}, "at_the_start": {"neighbours": {"N": {"count": 4, "shortest_Å": 2.03, "mean_Å": 2.22}, "Si": {"count": 2, "shortest_Å": 2.52, "mean_Å": 2.64}, "W": {"count": 6, "shortest_Å": 2.88, "mean_Å": 3.11}}, "charge_e": null, "moment_μB": 0.0}, "at_the_top": {"neighbours": {"N": {"count": 3, "shortest_Å": 1.99, "mean_Å": 2.21}, "Si": {"count": 1, "shortest_Å": 2.44, "mean_Å": 2.44}, "W": {"count": 8, "shortest_Å": 2.83, "mean_Å": 3.21}}, "charge_e": 1.54, "volume_Å³": 15.5, "moment_μB": 0.0, "atoms_near": "N 1.02 -1.71 0.02; N 1.37 1.01 1.06; Si -1.75 1.57 -0.66; N -0.73 0.95 2.37; W -2.69 -0.89 -0.10; W 2.72 -0.52 0.87; W 1.75 2.31 -0.43; N -0.31 -1.89 -2.36; W 0.32 2.50 1.88; W -0.02 2.21 -2.43; W 2.33 -2.01 -1.48; N -0.04 0.55 -3.39; W -2.58 1.37 1.88"}, "moving_most_across_the_top": "the guest", "at_the_end": {"neighbours": {"N": {"count": 4, "shortest_Å": 2.04, "mean_Å": 2.09}, "Si": {"count": 1, "shortest_Å": 2.76, "mean_Å": 2.76}, "W": {"count": 8, "shortest_Å": 2.73, "mean_Å": 3.15}}, "charge_e": 1.9, "volume_Å³": 13.2, "moment_μB": 0.0}, "jump_Å": 2.42, "neighbours_left_behind": 6, "other_atoms_that_moved_over_1_Å": [], "band": [[0.0, 0.0], [0.2, 0.19], [0.6, 1.21], [1.1, 1.86], [1.5, 1.43], [1.9, 0.54], [2.2, -0.56], [2.4, -0.82]], "moved_with_spin": false, "rise_in_the_cell's_pressure_from_start_to_top_GPa": 0.38, "estimated_change_at_a_relaxed_volume_eV": {"barrier": 0.0}}}, {"hop": 4, "cell": 3, "between_sites_of": "W", "substitution_energy_eV": {"r²SCAN": -1.26, "PBEsol": -1.12, "RPBE": -1.16}, "activation_over_the_host's_own_atom_eV": {"r²SCAN": -1.07, "PBEsol": -0.91, "RPBE": -0.9}, "in_r²SCAN": {"with_no_vacancy": {"distance_from_the_site_Å": 0.2, "neighbours": {"N": {"count": 4, "shortest_Å": 2.01, "mean_Å": 2.11}, "Si": {"count": 3, "shortest_Å": 2.79, "mean_Å": 2.99}, "W": {"count": 5, "shortest_Å": 2.71, "mean_Å": 2.87}}, "charge_e": 1.87, "volume_Å³": 12.0, "moment_μB": 0.0}, "at_the_start": {"neighbours": {"N": {"count": 4, "shortest_Å": 1.96, "mean_Å": 2.04}, "Si": {"count": 3, "shortest_Å": 2.87, "mean_Å": 3.03}, "W": {"count": 4, "shortest_Å": 2.86, "mean_Å": 2.97}}, "charge_e": 2.17, "volume_Å³": 11.8, "moment_μB": 0.0, "atoms_near": "N 1.79 -0.79 -0.13; N 0.41 1.84 0.60; N 0.01 0.28 -2.05; N 0.03 -1.27 1.72; W -1.58 -0.16 2.38; Si -1.01 -2.68 0.26; W -1.96 0.92 -1.92; Si -1.05 2.73 0.40; W 1.41 -2.57 0.62; W -2.88 -1.12 -0.42; Si 0.92 -0.81 -3.01; Si 1.96 2.59 0.63; N -2.22 1.96 1.49; Si 3.18 -0.79 -1.12"}, "at_the_top": {"neighbours": {"N": {"count": 5, "shortest_Å": 1.94, "mean_Å": 2.17}, "Si": {"count": 1, "shortest_Å": 2.74, "mean_Å": 2.74}, "W": {"count": 2, "shortest_Å": 2.94, "mean_Å": 2.97}}, "charge_e": 2.39, "volume_Å³": 12.5, "moment_μB": 0.0, "cell's_moment_μB": 0.8, "atoms_near": "N 1.08 -1.34 -0.89; N -0.59 1.88 -0.18; N -0.85 -1.49 1.01; N 1.82 1.10 0.10; Si 0.96 2.56 -0.17; N -0.90 0.07 -2.64; W 0.26 -2.93 -0.08; W -2.52 -0.32 1.60; N 1.05 -0.36 2.84; Si 2.36 -1.08 -2.01; Si -2.09 2.61 -0.32; Si -2.03 -2.78 -0.80; Si 3.49 0.57 -0.15"}, "moving_most_across_the_top": "the guest", "at_the_end": {"neighbours": {"N": {"count": 5, "shortest_Å": 1.96, "mean_Å": 2.04}, "Si": {"count": 1, "shortest_Å": 2.72, "mean_Å": 2.72}, "W": {"count": 5, "shortest_Å": 3.01, "mean_Å": 3.3}}, "charge_e": 2.42, "volume_Å³": 11.3, "moment_μB": 0.0, "cell's_moment_μB": 0.4}, "jump_Å": 2.05, "neighbours_left_behind": 6, "other_atoms_that_moved_over_1_Å": [], "band": [[0.0, 0.0], [0.2, 0.32], [0.7, 0.68], [1.3, 1.12], [1.7, 0.32], [2.0, -0.24], [2.0, -0.31]], "moved_with_spin": false, "rise_in_the_cell's_pressure_from_start_to_top_GPa": 0.38, "estimated_change_at_a_relaxed_volume_eV": {"barrier": 0.0}}}], "run_times": ["r²SCAN relaxations and elastic bands in our DFT code, for a hop into a vacancy, 4 runs (111 atoms): 37 to 59 s each on one H200.", "searches for lower electronic states, and single points in r²SCAN, PBEsol and RPBE, in our DFT code, 6 runs (111 to 112 atoms): 36 to 115 s each on one H200.", "a search for paths on the learned potential PET-MAD-S 1.6, 4 runs (111 atoms): 445 to 826 s each on 4 vCPUs (AMD EPYC, Intel Xeon).", "r²SCAN relaxations and elastic bands in our DFT code, for a hop into a vacancy, 4 runs (111 atoms): 27 to 97 s each on one H100.", "searches for lower electronic states, and single points in r²SCAN, PBEsol and RPBE, in our DFT code, 9 runs (111 to 112 atoms): 32 to 149 s each on one H100.", "r²SCAN relaxations in our DFT code, of a guest on the host's site, 4 runs (112 atoms): 108 to 451 s each on 8 vCPUs (Intel Xeon).", "r²SCAN relaxation of an element's crystal in our DFT code, 2 runs (1 atoms): 9 to 11 s each on 8 vCPUs (AMD EPYC).", "PBEsol relaxation of an element's crystal in our DFT code, 2 runs (1 atoms): 7 to 8 s each on 8 vCPUs (AMD EPYC).", "RPBE relaxation of an element's crystal in our DFT code, 2 runs (1 atoms): 8 to 9 s each on 8 vCPUs (AMD EPYC)."]}